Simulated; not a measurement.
{"formula": "K2ZnO2", "space_group": "Ibam", "property": "band gap under pressure", "method": {"name": "r²SCAN, from cells of slightly less and more volume with the shape and atoms relaxed, at 0 K", "program": "dft", "known_error": "In our tests of r²SCAN on nine mostly stiff crystals without moments, the gap's dE/d ln V was on average 1.0 eV from the measured one and its dE/dP 7 meV per GPa, though a soft crystal's error per GPa can be many times that."}, "notes": ["The remaining notes are on the crystal's structure and ground state.", "The gap in r²SCAN is typically 20 to 30% too narrow, by our tests."], "structure": {"cell": {"a": 5.952, "b": 10.438, "c": 5.373}, "sites": [["K", "8j", 0.1372, 0.3475, 0], ["Zn", "4a", 0, 0, 0.25], ["O", "8j", 0.1854, 0.0957, 0]], "relaxed_in": "r²SCAN", "starting_structure": "a calculated one from the Materials Project"}, "values": {"gap_slope_with_pressure_meV_per_GPa": 90.5, "gap_slope_with_log_volume_eV": -4.67, "least_direct_gap_slope_with_log_volume_eV": -4.67, "hydrostatic_bulk_modulus_GPa": 51.6}, "ground_state": {"method": "r²SCAN", "program": "dft", "energy_above_hull_meV_per_atom": 0, "band_gap_eV": 2.67, "magnetic_order": "none"}, "notes_on_the_results": {"notes": ["With 2% less and more volume (steps of 0.02 in ln V), and the shape and atoms relaxed, the pressure changes by +1.09 and −0.98 GPa, which is a bulk modulus of 51.6 GPa. Each 1% of volume changes a by 0.40%, b by 0.28% and c by 0.32%.", "The r²SCAN gap changes by +94 meV when squeezed and by −92 meV when stretched, so dE/d ln V is −4.67 eV and dE/dP is 90.5 meV per GPa.", "The gap stays direct, so the least direct gap has nearly the same slope."]}, "run_times": {"this_property": ["r²SCAN relaxation in a fixed cell, 8 runs (10 atoms, 240 k-points): from 6 s (4 steps) to 11 s (3 steps) on 16 vCPUs (AMD EPYC), summing to 66 s.", "r²SCAN single point with band energies, 3 runs (10 atoms, 72 k-points, bands at 30 k-points): 8 to 10 s each on 4 vCPUs (AMD EPYC), summing to 27 s.", "Together these used 19 vCPU-minutes."]}}